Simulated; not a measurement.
{"material": "amorphous Si₈₂La₁₂Al₆ oxynitride with 48% N", "nominal_atomic_percent": {"Al": 2.36, "La": 4.72, "N": 29.1, "O": 31.53, "Si": 32.28}, "how_its_cells_were_made": "The learned potential PET-MAD-S 1.6 cooled 6 melts of about 100 atoms (starting temperature 3700 to 4000 K) at 82 to 88 K/ps, with its pressure corrected to DFT's, to 45% of their starting temperature, and then to 300 K in a few ps. VASP, in r²SCAN+rVV10 without spin, then relaxed each glass's atoms and volume at 0 K. Springs kept the hot anions from pairing. So fast a quench leaves more disorder than a real glass has, and the composition may really crystallise or unmix.", "cell": "Number 6 of 6. One cell's values scatter about the glass's.", "atoms_in_the_cell": {"Al": 2, "La": 5, "N": 29, "O": 31, "Si": 32}, "structure": {"method": "A learned potential's quench, last relaxed in r²SCAN+rVV10 by our DFT code.", "cubic_cell_side_angstrom": 10.746, "positions_angstrom": {"Al": [[4.44, 2.47, 9.51], [0.84, 10.4, 9.0]], "La": [[4.7, 9.16, 7.81], [4.19, 2.6, 4.46], [9.9, 4.91, 7.71], [2.3, 6.09, 8.59], [5.92, 4.52, 1.1]], "N": [[5.65, 6.98, 1.19], [1.85, 9.43, 3.45], [0.5, 0.79, 2.34], [10.55, 0.31, 5.11], [6.25, 0.32, 7.96], [1.71, 2.74, 0.8], [5.64, 7.13, 6.42], [8.11, 3.7, 4.41], [1.24, 3.61, 8.76], [2.16, 4.13, 4.32], [7.29, 5.28, 9.59], [9.99, 9.44, 9.15], [4.37, 9.46, 0.08], [3.67, 4.64, 2.26], [5.69, 8.32, 3.75], [3.42, 8.43, 5.65], [2.26, 6.97, 3.34], [7.23, 10.34, 5.08], [8.78, 0.79, 6.63], [9.2, 6.27, 5.05], [7.54, 10.44, 10.39], [4.61, 0.06, 4.44], [3.42, 0.63, 1.9], [9.46, 9.03, 4.06], [5.41, 1.34, 10.59], [8.15, 3.57, 1.55], [0.74, 1.01, 7.76], [7.72, 2.51, 9.58], [1.65, 0.01, 10.64]], "O": [[2.26, 0.98, 4.28], [2.08, 8.22, 0.78], [3.21, 1.61, 8.68], [8.56, 1.26, 2.86], [5.51, 3.37, 8.45], [4.23, 6.02, 4.62], [7.93, 7.98, 2.23], [5.77, 4.38, 5.61], [6.97, 5.88, 3.24], [2.28, 9.14, 8.88], [9.98, 3.99, 10.35], [8.37, 7.24, 8.08], [6.01, 10.45, 2.2], [3.96, 3.85, 10.54], [10.66, 7.72, 2.12], [0.12, 7.07, 8.08], [10.67, 2.95, 6.03], [2.43, 2.77, 6.49], [3.89, 7.16, 9.76], [9.44, 8.78, 6.46], [8.5, 7.78, 10.52], [3.79, 5.15, 7.21], [6.1, 2.68, 3.0], [7.75, 3.91, 7.21], [0.75, 7.78, 5.41], [9.43, 9.85, 1.33], [6.2, 7.91, 9.43], [1.65, 5.08, 0.21], [1.04, 5.19, 6.54], [6.41, 2.01, 5.83], [9.67, 1.58, 0.4]], "Si": [[1.52, 8.03, 2.25], [7.72, 2.72, 2.92], [7.09, 0.65, 6.53], [10.39, 1.34, 6.49], [7.09, 3.46, 5.79], [7.53, 6.94, 9.47], [6.99, 3.84, 8.77], [9.72, 8.19, 8.05], [1.92, 2.24, 7.99], [5.04, 7.84, 10.66], [0.85, 3.69, 10.37], [1.83, 1.07, 1.17], [8.21, 5.37, 4.16], [2.82, 4.09, 0.95], [4.91, 5.63, 6.25], [3.28, 10.67, 3.47], [9.66, 0.76, 1.77], [2.93, 5.4, 3.57], [9.9, 7.79, 5.15], [4.94, 0.15, 0.98], [8.77, 9.42, 10.35], [6.48, 7.38, 2.56], [8.78, 2.95, 0.12], [4.8, 7.65, 5.04], [8.99, 10.26, 5.31], [9.35, 8.61, 2.46], [5.99, 10.06, 3.84], [2.13, 8.11, 4.68], [2.66, 9.38, 10.49], [6.8, 0.89, 9.56], [1.39, 3.83, 5.76], [0.87, 0.2, 3.87]]}}, "density": {"method": "The volume that VASP's r²SCAN+rVV10 gave after the learned potential's quench.", "known_error": "It was 4% from the measured density (root mean square) in 45 oxide glasses and dense films.", "g_per_cm3": 3.41}, "thermal_conductivity": {"method": "Calculated by the harmonic theory of Allen and Feldman, in r²SCAN+rVV10 without spin, by our plane-wave PAW DFT code. That relaxed the cell's atoms again at its volume, to 0.003 eV/Å, and found its force constants by perturbation theory, at 500 eV and Γ. They were interpolated to 4×4×4 wavevectors, with the long-ranged forces of the Born charges. A mode's diffusivity sums its couplings to the others by the heat flux, and we gave that sum's delta function a Gaussian's standard deviation of 1.6 meV, which is four spacings of the lower half of the modes. The modes have Bose–Einstein statistics, and the structure is frozen at every temperature. Anharmonicity, the long free paths of sound waves, any electrons' heat and a film's interfaces are left out.", "known_error": "It usually reads low, and it failed its check on films. For about 55 bulk oxide glasses at room temperature, it gave a median 0.8 of the measured value, and 0.65 to 1.1 for eight in ten. About a quarter of those were measured as diffusivities, which we multiplied by our own heat capacities. For 19 oxide and nitride films the median was 0.8 too, but that range was 0.5 to 1.6, and it predicted the changes between one laboratory's films no better than assuming none. In–Zn and In–Ga–Zn oxides read 0.45 to 0.75, and no oxide of Hf or Zr could be checked. Other temperatures are nearly unchecked, and the cold values can be much lower still, as Si₃N₄'s was at 100 K.", "at_300_k_w_per_m_k": 0.978, "along_x_y_and_z_at_300_k_w_per_m_k": [1.05, 0.935, 0.947], "by_temperature_w_per_m_k": {"100 K": 0.406, "150 K": 0.619, "200 K": 0.776, "250 K": 0.891, "300 K": 0.978, "400 K": 1.09, "500 K": 1.17, "600 K": 1.21}}, "dielectric_response": {"method": "Perturbation theory in r²SCAN+rVV10 by our DFT code, on a shifted 2×2×2 mesh, with the ions' part from the harmonic modes at Γ. One soft mode can dominate that part in a cell.", "known_error": "These weren't themselves checked against measurements. In 356 oxide cells both constants were a median 2% above those of a method in VASP, whose static constant erred by about 25% against measured oxides. That one was 1.6 to 1.8 times too high for five of nine films with much La or Zr, and only 0.4 to 0.6 of the four highest measured constants, those of Nb₂O₅, SrTa₂O₆, LaLuO₃ and a bismuth borate.", "electronic_dielectric_constant": 3.46, "static_dielectric_constant": 8.85, "mean_born_charges_e": {"Al": 2.76, "La": 4.01, "N": -2.32, "O": -1.99, "Si": 3.23}}, "run_times": ["r²SCAN+rVV10 relaxation, perturbation theory with a field and Allen–Feldman sums in our DFT code (99 atoms): 393 s on 16 vCPUs (AMD EPYC)."]}